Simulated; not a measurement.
{"material": "amorphous Mg₀.₈Si₀.₂O₁.₂ on monolayer MoSe₂", "family": "amorphous insulators on monolayer channels", "design": {"channel": "MoSe2", "host": "Mg", "guest": "Si", "share": 0.2, "nitrogen": 0}, "what": "one periodic stack of amorphous Mg₀.₈Si₀.₂O₁.₂ and monolayer MoSe₂, with two interfaces", "formula": "Mg56Mo12H8O88Se24Si14", "method": "A stack is periodic, with one perfect trigonal prismatic sheet of 12 formula units between the two faces of a film of the insulator. The film was melted and quenched alone by the learned potential PET-MAD, with every mass set to 25 u, and four hydrogens on each face, which extra anions balance (two H₂O in an oxide). Restraints kept it within 21 Å, the anions apart, and each hydrogen on an anion near its face. That potential, with D3's dispersion, laid the sheet on the film and set the stack's height. Then r²SCAN+rVV10 relaxed its atoms for up to about eight steps at Γ, and r²SCAN at one other k-point lined up the sheet and the film's middle by the potentials at their atoms. The insulator's edges are medians over 6 cells of the glass alone, which PET-MAD quenched and r²SCAN relaxed. They are from PBE0 with 1/ε∞ of exact exchange, in one snapshot of PET-MAD's zero-point and 300 K vibrations. The sheet is cut from the 2H crystal, as r²SCAN+rVV10 relaxes that. Its edges are the free sheet's in HSE06, each moved as spin–orbit coupling moves r²SCAN's. The code is our DFT code, but for the crystal, the spin–orbit shifts and the glass's ε∞, which are VASP's.", "check_against_measurements": {"summary": "This method failed its check, against 20 barriers for holes by photoemission on MoS₂ and WS₂ of one or more layers. A change of insulator was 1.31 eV off (root mean square), where 0.5 was allowed and predicting no change gives 1.28. The values were 1.0 eV off, and the worst, one each of TiO₂ and ZnO, 2.5 eV. Three changes of channel on silica were 0.95 eV off, against 0.57. Six conduction edges by internal photoemission were from 0.4 eV too low to 1.4 eV too high. These figures are from before hydrogen was tethered to the anions in the melt. The channel's gap, which the barrier for electrons subtracts, is unchecked, as are the density, the permittivity and the bonds.", "properties": {}}, "caveats": ["The barriers rest on the dipoles of the film's faces, which the potential and the assumed amount of hydrogen set, and the standard errors leave that out. The potential feels no long-range field, and nothing keeps a film unpolarised. So a stack's barriers are for the film's middle, between faces whose own can differ by 2 eV. An insulator that is grown on a sheet may meet it quite differently, and its screening of the sheet's gap isn't included.", "A stack has a gap if r²SCAN gives it over 0.3 eV at its one k-point. The others are averaged in, and the mean is unsound if they are the majority.", "By our own rule, a cell is partly crystallised if its cations' strongest Bragg peak is over half a perfect crystal's. Glassy ones have 0.15 to 0.4 of it, and some lie between.", "The hybrid's gaps of these glasses can miss those of real films by about 2 eV either way. Silica's is 9.9 eV against a measured 8.9 (Afanas'ev and Stesmans, 2000).", "The quick quench leaves defects in some films, such as molecules of water, or silicon with under four anions."], "this_stack": {"electron_barrier_ev": 2.779, "hole_barrier_ev": 2.038, "r2scan_gap_at_one_k_point_ev": 1.324}, "mean_of_all_stacks": {"electron_barrier_ev": 2.784, "hole_barrier_ev": 2.032, "percent_with_a_gap": 100.0}, "partly_crystallised": false, "strongest_bragg_peak_of_the_cations": 0.19, "closest_pair_across_without_hydrogen": {"atoms": "Se–O", "angstrom": 2.84}, "hydrogens_on_no_anion": 0, "oxygens_with_two_or_more_hydrogens": 1, "silicons_with_under_four_anions": 0, "quench_ps": 14.4, "structure_from_learned_potential": {"lattice_angstrom": [[11.46, 0.0, 0.0], [-5.73, 9.924, 0.0], [0.0, 0.0, 24.8]], "sites_fractional": [["Mo", 0.1227, 0.6498, 0.0693], ["Se", 0.7889, 0.3169, 0.0009], ["Se", 0.7918, 0.3163, 0.1347], ["Mo", 0.2906, 0.983, 0.0709], ["Se", 0.958, 0.6508, 0.0022], ["Se", 0.9568, 0.6493, 0.1365], ["Mo", 0.1238, 0.1494, 0.0675], ["Se", 0.792, 0.8147, 0.0016], ["Se", 0.7903, 0.8174, 0.135], ["Mo", 0.2909, 0.4828, 0.0675], ["Se", 0.9564, 0.1473, 0.9989], ["Se", 0.9568, 0.1497, 0.1339], ["Mo", 0.4582, 0.8159, 0.0692], ["Se", 0.1225, 0.4836, 0.0017], ["Se", 0.1199, 0.4791, 0.1323], ["Mo", 0.459, 0.3178, 0.0688], ["Se", 0.1257, 0.9807, 0.003], ["Se", 0.1233, 0.9853, 0.1365], ["Mo", 0.625, 0.6491, 0.0685], ["Se", 0.2927, 0.317, 0.0015], ["Se", 0.2903, 0.3172, 0.1342], ["Mo", 0.7915, 0.9826, 0.067], ["Se", 0.4587, 0.6507, 0.0018], ["Se", 0.4565, 0.6474, 0.1347], ["Mo", 0.6245, 0.1505, 0.068], ["Se", 0.2908, 0.8173, 0.005], ["Se", 0.2914, 0.8148, 0.1371], ["Mo", 0.7909, 0.4836, 0.0687], ["Se", 0.4542, 0.1472, 0.0031], ["Se", 0.4601, 0.1522, 0.1361], ["Mo", 0.9576, 0.8163, 0.0696], ["Se", 0.6246, 0.4825, 0.0016], ["Se", 0.6253, 0.484, 0.1358], ["Mo", 0.9544, 0.3134, 0.0664], ["Se", 0.6221, 0.9819, 0.0013], ["Se", 0.6271, 0.985, 0.1337], ["Si", 0.3995, 0.1896, 0.7731], ["Mg", 0.7687, 0.2923, 0.8587], ["Mg", 0.7869, 0.5444, 0.3108], ["Mg", 0.3784, 0.4867, 0.7959], ["Mg", 0.8433, 0.9288, 0.629], ["O", 0.937, 0.87, 0.5768], ["O", 0.7281, 0.6389, 0.7427], ["Mg", 0.3356, 0.497, 0.6623], ["Mg", 0.6065, 0.3516, 0.5221], ["O", 0.6808, 0.5682, 0.553], ["Mg", 0.9587, 0.6614, 0.811], ["O", 0.5417, 0.8273, 0.7566], ["Mg", 0.4398, 0.2763, 0.3081], ["Mg", 0.6242, 0.6451, 0.4922], ["Mg", 0.6755, 0.2611, 0.303], ["Mg", 0.2779, 0.1142, 0.5161], ["Mg", 0.1901, 0.7566, 0.4234], ["O", 0.1046, 0.6883, 0.8565], ["O", 0.9932, 0.1287, 0.6276], ["O", 0.2066, 0.3242, 0.8285], ["O", 0.8937, 0.3039, 0.6222], ["Si", 0.1179, 0.1712, 0.6696], ["Mg", 0.3964, 0.4989, 0.2556], ["Mg", 0.8677, 0.6804, 0.593], ["O", 0.9962, 0.6636, 0.4383], ["Mg", 0.9637, 0.4996, 0.3884], ["Mg", 0.5913, 0.707, 0.71], ["Si", 0.9439, 0.2228, 0.3346], ["O", 0.6944, 0.0867, 0.8527], ["O", 0.4129, 0.3066, 0.5179], ["O", 0.2821, 0.6629, 0.9023], ["Mg", 0.2898, 0.7282, 0.6449], ["Si", 0.267, 0.8261, 0.5293], ["O", 0.6304, 0.3936, 0.2784], ["Si", 0.6469, 0.3643, 0.4134], ["O", 0.3781, 0.8364, 0.8238], ["O", 0.7223, 0.1012, 0.7228], ["Mg", 0.4249, 0.924, 0.294], ["O", 0.6978, 0.9707, 0.615], ["Mg", 0.0228, 0.1947, 0.5512], ["Mg", 0.142, 0.104, 0.282], ["O", 0.8446, 0.1232, 0.5186], ["O", 0.2592, 0.1358, 0.3455], ["Si", 0.3645, 0.987, 0.6235], ["O", 0.2578, 0.2957, 0.6475], ["O", 0.5711, 0.9148, 0.2537], ["Mg", 0.1455, 0.4334, 0.4571], ["O", 0.2303, 0.6107, 0.4187], ["O", 0.9859, 0.8221, 0.7676], ["Mg", 0.8138, 0.2107, 0.4545], ["Mg", 0.5873, 0.9434, 0.6798], ["O", 0.5951, 0.2361, 0.891], ["O", 0.352, 0.8563, 0.4728], ["O", 0.3153, 0.9319, 0.8977], ["O", 0.5935, 0.4373, 0.6401], ["O", 0.9179, 0.5424, 0.5779], ["Si", 0.3777, 0.7567, 0.7695], ["Si", 0.5958, 0.5594, 0.6061], ["O", 0.9961, 0.5973, 0.7396], ["O", 0.7777, 0.69, 0.3519], ["O", 0.3256, 0.0946, 0.5996], ["O", 0.7647, 0.3958, 0.3692], ["Mg", 0.0618, 0.4647, 0.5921], ["Mg", 0.9087, 0.8949, 0.3426], ["Si", 0.2656, 0.7834, 0.8741], ["Mg", 0.5996, 0.1758, 0.7199], ["O", 0.5251, 0.9868, 0.3617], ["O", 0.9368, 0.7441, 0.6689], ["O", 0.4519, 0.5974, 0.8641], ["O", 0.2671, 0.7375, 0.3], ["O", 0.9605, 0.3257, 0.8686], ["O", 0.9578, 0.4063, 0.4576], ["O", 0.4833, 0.0378, 0.6664], ["Mg", 0.2389, 0.3638, 0.3411], ["Mg", 0.7457, 0.1487, 0.5792], ["O", 0.7292, 0.9148, 0.3447], ["O", 0.0643, 0.3805, 0.3299], ["Si", 0.2131, 0.0214, 0.3909], ["O", 0.2729, 0.7651, 0.7268], ["Mg", 0.0986, 0.5124, 0.8864], ["O", 0.2264, 0.4985, 0.2366], ["O", 0.7449, 0.3777, 0.7102], ["O", 0.4455, 0.533, 0.5959], ["O", 0.0542, 0.9752, 0.4083], ["O", 0.1467, 0.3891, 0.5382], ["Mg", 0.4157, 0.7012, 0.4649], ["O", 0.294, 0.3013, 0.2721], ["Mg", 0.599, 0.4566, 0.7189], ["O", 0.9176, 0.0699, 0.8154], ["Mg", 0.1192, 0.5485, 0.2827], ["O", 0.4636, 0.746, 0.6586], ["O", 0.2332, 0.1444, 0.8941], ["O", 0.0613, 0.2049, 0.7249], ["Si", 0.8631, 0.7666, 0.7205], ["Mg", 0.9841, 0.5594, 0.5034], ["Mg", 0.9009, 0.2142, 0.6868], ["O", 0.4005, 0.5393, 0.3328], ["O", 0.9827, 0.5898, 0.3125], ["Mg", 0.5624, 0.7855, 0.5923], ["O", 0.184, 0.5339, 0.6552], ["Mg", 0.0162, 0.0183, 0.76], ["O", 0.2105, 0.3203, 0.4183], ["O", 0.8076, 0.8023, 0.4697], ["Mg", 0.9958, 0.9053, 0.5001], ["Mg", 0.3946, 0.3642, 0.439], ["Mg", 0.7796, 0.3887, 0.6212], ["O", 0.1213, 0.034, 0.6826], ["O", 0.8273, 0.4552, 0.8118], ["O", 0.9245, 0.178, 0.3976], ["O", 0.4775, 0.1176, 0.2787], ["O", 0.5079, 0.3356, 0.3852], ["Mg", 0.0247, 0.2683, 0.7977], ["O", 0.2327, 0.1128, 0.7873], ["O", 0.6469, 0.251, 0.5746], ["Mg", 0.1097, 0.9382, 0.6124], ["O", 0.5715, 0.7798, 0.5169], ["O", 0.5796, 0.6635, 0.2559], ["O", 0.6775, 0.7073, 0.6347], ["Mg", 0.5996, 0.6786, 0.3376], ["O", 0.8046, 0.1983, 0.3046], ["Si", 0.8743, 0.4419, 0.751], ["Mg", 0.3415, 0.662, 0.3545], ["O", 0.5162, 0.7629, 0.3938], ["O", 0.292, 0.5924, 0.7797], ["Mg", 0.8343, 0.6747, 0.4251], ["O", 0.3192, 0.0786, 0.4416], ["O", 0.4573, 0.2543, 0.7151], ["O", 0.3888, 0.898, 0.5764], ["O", 0.479, 0.1131, 0.7873], ["Si", 0.6172, 0.9242, 0.3838], ["Mg", 0.5, 0.0466, 0.86], ["Mg", 0.1396, 0.5477, 0.7293], ["O", 0.9638, 0.3658, 0.7477], ["O", 0.0996, 0.1046, 0.5083], ["Mg", 0.3338, 0.4238, 0.536], ["Mg", 0.4796, 0.0431, 0.435], ["Mg", 0.7403, 0.9324, 0.4931], ["Mg", 0.1101, 0.792, 0.7115], ["Mg", 0.8693, 0.1259, 0.8823], ["O", 0.424, 0.313, 0.8177], ["O", 0.2181, 0.8896, 0.3699], ["O", 0.8313, 0.8909, 0.7129], ["O", 0.1817, 0.6659, 0.5405], ["Mg", 0.109, 0.7871, 0.3074], ["O", 0.6909, 0.4914, 0.455], ["Mg", 0.7225, 0.0022, 0.7871], ["O", 0.0399, 0.9061, 0.288], ["O", 0.1739, 0.8979, 0.5294], ["O", 0.6671, 0.0067, 0.4397], ["O", 0.2181, 0.862, 0.6449], ["O", 0.4581, 0.5148, 0.724], ["Si", 0.2618, 0.2231, 0.8377], ["Mg", 0.7575, 0.0185, 0.2783], ["O", 0.6282, 0.2373, 0.4512], ["Mg", 0.4133, 0.2682, 0.6367], ["Mg", 0.062, 0.1445, 0.4342], ["O", 0.4297, 0.535, 0.4727], ["O", 0.9738, 0.1156, 0.3005], ["H", 0.5517, 0.8244, 0.2448], ["H", 0.481, 0.1388, 0.2408], ["H", 0.1737, 0.4039, 0.2282], ["H", 0.6498, 0.6805, 0.2307], ["H", 0.2491, 0.0677, 0.8961], ["H", 0.3895, 0.6289, 0.8803], ["H", 0.5058, 0.5955, 0.8934], ["H", 0.5528, 0.2896, 0.895]]}, "structure_after_r2scan": {"lattice_angstrom": [[11.46, 0.0, 0.0], [-5.73, 9.924, 0.0], [0.0, 0.0, 24.8]], "sites_fractional": [["Mo", 0.0598, 0.6411, 0.0708], ["Se", 0.7296, 0.3106, 0.002], ["Se", 0.7285, 0.3073, 0.1364], ["Mo", 0.2277, 0.9748, 0.0697], ["Se", 0.8947, 0.6417, 0.003], ["Se", 0.8931, 0.6419, 0.1377], ["Mo", 0.0615, 0.1409, 0.0677], ["Se", 0.7281, 0.8069, 0.002], ["Se", 0.7289, 0.8112, 0.136], ["Mo", 0.2289, 0.4757, 0.0691], ["Se", 0.8933, 0.1399, 0.0005], ["Se", 0.8935, 0.1399, 0.1349], ["Mo", 0.3945, 0.8085, 0.0691], ["Se", 0.0617, 0.4772, 0.0026], ["Se", 0.06, 0.4726, 0.136], ["Mo", 0.3941, 0.308, 0.0688], ["Se", 0.0616, 0.9729, 0.0019], ["Se", 0.0619, 0.977, 0.1365], ["Mo", 0.563, 0.6418, 0.0699], ["Se", 0.229, 0.31, 0.0014], ["Se", 0.2266, 0.307, 0.1351], ["Mo", 0.7259, 0.9742, 0.0679], ["Se", 0.3981, 0.6423, 0.0032], ["Se", 0.3958, 0.6427, 0.1361], ["Mo", 0.562, 0.1428, 0.068], ["Se", 0.2248, 0.8061, 0.0043], ["Se", 0.2285, 0.8086, 0.1375], ["Mo", 0.7282, 0.4747, 0.07], ["Se", 0.3939, 0.1408, 0.0021], ["Se", 0.3958, 0.1427, 0.1361], ["Mo", 0.8954, 0.8091, 0.0697], ["Se", 0.5621, 0.4749, 0.0024], ["Se", 0.56, 0.4731, 0.1369], ["Mo", 0.894, 0.3078, 0.0684], ["Se", 0.5584, 0.9741, 0.0007], ["Se", 0.5612, 0.977, 0.1348], ["Si", 0.4086, 0.1896, 0.7756], ["Mg", 0.7706, 0.289, 0.8586], ["Mg", 0.8076, 0.5479, 0.3098], ["Mg", 0.3858, 0.4869, 0.7974], ["Mg", 0.8561, 0.927, 0.6287], ["O", 0.9523, 0.8691, 0.5767], ["O", 0.7404, 0.6394, 0.7448], ["Mg", 0.3478, 0.4976, 0.6631], ["Mg", 0.6217, 0.3543, 0.5219], ["O", 0.6947, 0.5695, 0.5539], ["Mg", 0.9633, 0.6627, 0.8109], ["O", 0.5495, 0.8269, 0.7598], ["Mg", 0.4588, 0.2816, 0.3058], ["Mg", 0.6412, 0.648, 0.4924], ["Mg", 0.694, 0.2644, 0.3022], ["Mg", 0.2946, 0.1168, 0.5138], ["Mg", 0.2063, 0.7611, 0.4233], ["O", 0.1082, 0.6903, 0.8577], ["O", 0.0093, 0.1262, 0.6266], ["O", 0.2129, 0.3228, 0.8292], ["O", 0.9079, 0.3039, 0.6233], ["Si", 0.1289, 0.1696, 0.6711], ["Mg", 0.4086, 0.5028, 0.2543], ["Mg", 0.884, 0.68, 0.5934], ["O", 0.0127, 0.6669, 0.4379], ["Mg", 0.9856, 0.5038, 0.3874], ["Mg", 0.6017, 0.7096, 0.7111], ["Si", 0.9633, 0.2301, 0.3335], ["O", 0.6983, 0.084, 0.8554], ["O", 0.4287, 0.3092, 0.516], ["O", 0.2796, 0.6586, 0.9052], ["Mg", 0.3034, 0.7308, 0.6467], ["Si", 0.2856, 0.8307, 0.5283], ["O", 0.651, 0.3981, 0.2757], ["Si", 0.6652, 0.3683, 0.4123], ["O", 0.3834, 0.8346, 0.827], ["O", 0.7314, 0.1027, 0.7251], ["Mg", 0.4521, 0.9278, 0.2886], ["O", 0.7137, 0.9746, 0.6162], ["Mg", 0.0391, 0.1949, 0.5506], ["Mg", 0.16, 0.1084, 0.2805], ["O", 0.8607, 0.1256, 0.518], ["O", 0.281, 0.1383, 0.3419], ["Si", 0.3785, 0.9906, 0.6231], ["O", 0.2697, 0.2968, 0.6512], ["O", 0.6017, 0.9201, 0.2483], ["Mg", 0.1639, 0.4369, 0.4561], ["O", 0.2456, 0.6148, 0.417], ["O", 0.9957, 0.8244, 0.7683], ["Mg", 0.8311, 0.2142, 0.4535], ["Mg", 0.601, 0.9482, 0.68], ["O", 0.5965, 0.2351, 0.892], ["O", 0.3715, 0.8613, 0.4719], ["O", 0.3217, 0.9305, 0.9015], ["O", 0.6038, 0.4386, 0.6414], ["O", 0.935, 0.5431, 0.5777], ["Si", 0.3857, 0.7577, 0.772], ["Si", 0.6085, 0.5612, 0.6067], ["O", 0.0061, 0.5985, 0.7408], ["O", 0.7948, 0.6916, 0.3505], ["O", 0.3392, 0.0987, 0.5999], ["O", 0.7842, 0.4018, 0.3681], ["Mg", 0.0762, 0.4633, 0.5928], ["Mg", 0.9272, 0.8947, 0.3415], ["Si", 0.2686, 0.7821, 0.8764], ["Mg", 0.609, 0.1775, 0.7214], ["O", 0.5466, 0.9907, 0.3577], ["O", 0.947, 0.743, 0.6698], ["O", 0.4531, 0.5903, 0.8684], ["O", 0.2902, 0.7429, 0.2959], ["O", 0.9636, 0.3232, 0.8696], ["O", 0.9759, 0.4091, 0.4567], ["O", 0.4959, 0.0418, 0.6668], ["Mg", 0.2554, 0.3654, 0.3405], ["Mg", 0.7617, 0.1502, 0.5787], ["O", 0.7495, 0.9187, 0.3425], ["O", 0.0831, 0.3883, 0.33], ["Si", 0.2321, 0.0253, 0.3883], ["O", 0.2837, 0.768, 0.7285], ["Mg", 0.098, 0.5119, 0.8848], ["O", 0.2342, 0.494, 0.2329], ["O", 0.7559, 0.3784, 0.7107], ["O", 0.4574, 0.5334, 0.5962], ["O", 0.0732, 0.9808, 0.4044], ["O", 0.1623, 0.3903, 0.538], ["Mg", 0.4345, 0.707, 0.4644], ["O", 0.3122, 0.3062, 0.2695], ["Mg", 0.6105, 0.4591, 0.7202], ["O", 0.9229, 0.068, 0.8169], ["Mg", 0.1374, 0.5528, 0.281], ["O", 0.4782, 0.7512, 0.6598], ["O", 0.2349, 0.1434, 0.896], ["O", 0.0663, 0.2003, 0.7256], ["Si", 0.8734, 0.7667, 0.721], ["Mg", 0.0024, 0.5618, 0.5028], ["Mg", 0.9089, 0.2121, 0.6878], ["O", 0.4145, 0.5421, 0.3314], ["O", 0.0037, 0.5962, 0.3112], ["Mg", 0.576, 0.7901, 0.5926], ["O", 0.1974, 0.5364, 0.6564], ["Mg", 0.021, 0.0162, 0.7611], ["O", 0.2279, 0.3213, 0.4172], ["O", 0.8249, 0.8051, 0.4685], ["Mg", 0.0119, 0.905, 0.5004], ["Mg", 0.4131, 0.3683, 0.4379], ["Mg", 0.7948, 0.3888, 0.6207], ["O", 0.1352, 0.0339, 0.6844], ["O", 0.8351, 0.4539, 0.8125], ["O", 0.942, 0.1818, 0.396], ["O", 0.5006, 0.1207, 0.2745], ["O", 0.5274, 0.3411, 0.383], ["Mg", 0.0309, 0.2659, 0.7983], ["O", 0.2415, 0.112, 0.7894], ["O", 0.6637, 0.253, 0.5732], ["Mg", 0.1265, 0.9452, 0.6117], ["O", 0.5894, 0.7835, 0.5172], ["O", 0.5924, 0.6655, 0.2541], ["O", 0.6889, 0.7089, 0.6355], ["Mg", 0.6155, 0.6795, 0.3368], ["O", 0.8246, 0.2047, 0.303], ["Si", 0.8845, 0.4429, 0.7517], ["Mg", 0.3592, 0.6678, 0.3536], ["O", 0.5353, 0.7672, 0.3922], ["O", 0.2996, 0.5933, 0.7821], ["Mg", 0.8503, 0.6762, 0.4242], ["O", 0.3369, 0.0825, 0.4392], ["O", 0.4684, 0.2571, 0.7181], ["O", 0.405, 0.9033, 0.5762], ["O", 0.4871, 0.1119, 0.7895], ["Si", 0.6376, 0.9284, 0.3816], ["Mg", 0.5046, 0.0432, 0.8624], ["Mg", 0.1495, 0.549, 0.7301], ["O", 0.9737, 0.3665, 0.7488], ["O", 0.1144, 0.1042, 0.5071], ["Mg", 0.35, 0.4265, 0.5351], ["Mg", 0.4977, 0.0464, 0.4323], ["Mg", 0.7568, 0.9355, 0.4921], ["Mg", 0.1227, 0.7977, 0.7118], ["Mg", 0.8741, 0.1251, 0.8833], ["O", 0.4319, 0.3115, 0.8212], ["O", 0.235, 0.8912, 0.3685], ["O", 0.8412, 0.8906, 0.7131], ["O", 0.2002, 0.6702, 0.5385], ["Mg", 0.1309, 0.7934, 0.3047], ["O", 0.7067, 0.494, 0.4544], ["Mg", 0.7273, 0.0013, 0.7891], ["O", 0.0574, 0.9097, 0.2849], ["O", 0.1926, 0.9025, 0.5281], ["O", 0.6849, 0.0095, 0.4379], ["O", 0.2321, 0.8649, 0.6446], ["O", 0.4691, 0.5176, 0.726], ["Si", 0.268, 0.2223, 0.8393], ["Mg", 0.7841, 0.0264, 0.2767], ["O", 0.6457, 0.2395, 0.4488], ["Mg", 0.4242, 0.2696, 0.6393], ["Mg", 0.0778, 0.1461, 0.4332], ["O", 0.446, 0.5392, 0.4719], ["O", 0.9963, 0.1265, 0.2981], ["H", 0.5848, 0.8284, 0.2431], ["H", 0.5028, 0.1481, 0.2375], ["H", 0.1825, 0.3969, 0.2306], ["H", 0.6647, 0.6746, 0.2316], ["H", 0.2533, 0.0684, 0.8984], ["H", 0.3912, 0.6225, 0.8835], ["H", 0.4969, 0.5763, 0.8988], ["H", 0.5531, 0.2877, 0.8877]]}, "definitions": "The barrier for holes is the channel's valence edge less the insulator's, and that for electrons is the insulator's conduction edge less the channel's. By our own rule, the glass's valence edge passes over one filled level for every 20 anions, which in oxides usually puts it 0.2 to 0.7 eV under the highest, and with nitrogen can put it further. Its conduction edge passes over up to as many empty levels that are spread over fewer than ten atoms.", "run_times": ["r²SCAN and HSE06 on the channel in our DFT code, 2 runs (3 to 12 atoms): 10 to 58 s each on 16 vCPUs (AMD EPYC).", "melt, quench and vibrations of the glass with PET-MAD, 6 runs (132 atoms): 2,830 to 3,625 s each on 4 vCPUs (AMD EPYC).", "r²SCAN relaxation of the glass in our DFT code, 6 runs (132 atoms): 139 to 285 s each on 16 vCPUs (AMD EPYC, Intel Xeon).", "levels of the glass in our DFT code, once with HSE06 and twice with dielectric-dependent PBE0, 6 runs (132 atoms): 309 to 537 s each on 16 vCPUs (AMD EPYC, Intel Xeon).", "melt and quench of the film with PET-MAD, 16 runs (166 atoms): 2,121 to 3,254 s each on 4 vCPUs (AMD EPYC).", "relaxation of the sheet on the film with PET-MAD and D3, 16 runs (202 atoms): 334 to 892 s each on 4 vCPUs (AMD EPYC, Intel Xeon).", "r²SCAN+rVV10 relaxation of the stack in our DFT code, 16 runs (202 atoms): 70 to 158 s each on 16 vCPUs (AMD EPYC, Intel Xeon)."]}